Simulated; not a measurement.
{"what": "the Hf 4f XPS line, atom by atom", "series": ["the Hf 4f line in this stack, by the atom's bonds and depth, with typical atoms of the commonest and the most unlike bondings"], "stack": "orthorhombic Hf₀.₅Zr₀.₅O₂ between TiN(111) electrodes", "model": "The clean cell has 356 atoms and an area of 160 Å², with sides of 15.2 and 10.5 Å. It repeats the electrode and the oxide with no vacuum, so it's a shorted capacitor with two interfaces, whose outer planes of metal are 17.9 Å apart. The electrode is 7 atomic planes of rock-salt TiN(111), ending in Ti. It's strained by +1.6% and +1.3% in the plane, to fit the oxide, which has r²SCAN's lattice. The oxide has its exact formula, with no further oxygen for the electrode. Its interior is polarised across the layers, from interface 2 towards interface 1, and its planes of Hf and Zr alternate. From interface 1 to 2, its planes of 12 cations have 12, 24, 24, 24, 24, 24 and 12 O atoms before, between and after them. The learned potential PET-MAD annealed its faces from 2200 K, with springs that kept the electrode whole and the layers from mixing. r²SCAN took the lowest of 3 such stacks, tried 28 local disturbances on it (none of the last round lowered it by over 0.06 eV), and relaxed its atoms and period. It is one model, and a real interface has many structures.", "method": "XPS binding energies by ΔSCF in VASP 6.6.1, with plane waves to 420 eV and PAW potentials, in the meta-GGA r²SCAN, the meta-GGA LAK and the GGA PBEsol, each self-consistent. A binding energy is the total energy with one core electron taken from one atom, less the ground state's, with the atoms held. The valence electrons relax about the hole. The hole is spherical and has no spin, and the other core electrons are frozen, so there are no multiplets, spin–orbit splittings, satellites or widths. The structures were relaxed beforehand in our DFT code's r²SCAN. The runs have the one k-point (¼, ¼, 0), 0.2 eV of Gaussian smearing and no spin. The electron goes to the Fermi level, so the cell stays neutral. The hole's periodic images are removed by this study's own model of a Gaussian charge between grounded plates, with the oxide's calculated optical permittivity. The metal's electrons screen the hole, partly on its own atom, whose gain is counted in the bands within about 1 eV of the Fermi level. Holes are made only in the metal and within about 5.5 Å of it, since in so small a cell a further one and its images can pull the oxide's conduction band down to the Fermi level. The PAW files are Hf_sv_GW, N, O, Ti_sv and Zr_sv. Where mixing didn't settle, a run went on by direct minimisation, and any error from FEXCP is that first try's.", "known_errors": "Against measurements, this study's HSE06 values (r²SCAN's at metals) were off on average by 0.32 eV (28.4%) in 55 shifts of atoms at interfaces or defects (with the right sign in 50 of the 51 of 0.3 eV or more), 0.33 eV (12.1%) in 16 shifts between layers (with the right sign in 16 of the 16 of 0.3 eV or more) and 0.42 eV (42% of a typical shift of 1 eV) in 38 lines counted from another element's or from a metal's Fermi level. Our marks are 25% with nine right signs in ten for each of the first two groups, and 0.5 eV for the third. By those, the first misses. Without GeO₂'s values, whose miss led us to change Ge's PAW file, the first group was 0.29 eV (26.6%) off, and the first misses. 49 more measured values have no calculated one. A measured peak's assignment to a bonding is itself often inferred, and some were measured on another shell, as Ga's and Ge's 3d. As a test of the frozen core, HSE06's shifts between gas molecules were set against all-electron ΔSCF in PySCF: Hf 4f was, on average over 3 shifts, 0.29 eV (21%) too large. The oxide's binding energies include this model's interface dipole, and are probably too high: against 18 measurements, such stacks' barriers for electrons in our DFT code's HSE06 were 0.8 eV off on average (25%) with oxidised interfaces and 1.3 eV (42%) with stoichiometric ones, mostly too low. In r²SCAN, in two stacks on Ru, a 4 × 4 mesh of k-points lowered the metal's line by 0.12 to 0.13 eV, which can be most of a metal atom's shift, and six of the oxide's by up to 0.06 eV (6% of a shift of 1 eV). In four stacks, twice the area moved eight of the oxide's lines by −0.07 to +0.12 eV. It raised most those whose hole draws part of an electron into the oxide, as happens where the barrier is low. ", "notes": ["No value is given where the hole and its periodic images pull an empty level of the oxide down to the Fermi level, and so draw electrons from the metal, which sudden photoemission need not do. That is so in r²SCAN, LAK and PBEsol for Hf196, Hf192 and Hf189.", "A hole within 3.5 Å of the metal can take much of an electron from it. Its value is then that of this well-screened state, which lies up to about 1 eV under the poorly screened one, may hold only part of the line's intensity, and doesn't count in a mean line. That is so in r²SCAN, LAK and PBEsol for Hf338, Hf337, Hf335 and Hf340.", "With spin, our DFT code's r²SCAN gives some of the clean stack's atoms moments of up to 0.3 μB, which these runs lack."], "conventions": "A shift is positive where the binding energy is higher, and counts from a layer's mean line in the clean stack: Hf 4f from that of the orthorhombic Hf₀.₅Zr₀.₅O₂. A mean line is that of the layer's regular inner atoms, with their mean initial state and the mean screening of up to three of them. In the oxide they are those 3 to 5.5 Å from the metal, which screens them more than it would a thick film, and so unevenly that this zero is uncertain by a few tenths of an eV. A shift's initial-state part is that of the core's Kohn–Sham level in the ground state, and its final-state part is the rest, which comes from how the hole is screened. Each binding energy is calculated as a difference from the same line in a gas. A shift uses no measured value. Bader charges are our DFT code's, in r²SCAN, without the hole. Atoms keep their numbers in the clean stack. A depth counts from the plane that divides two layers, which an interface's own atoms can lie on either side of.", "mean_lines": [{"line": "Hf 4f", "layer": "orthorhombic Hf₀.₅Zr₀.₅O₂", "inner_atoms": 12, "of_which_a_hole_counts_in_the_mean": 0, "shift_eV": "the zero", "standard_deviation_of_their_initial_state_shifts_in_PBEsol_eV": 0.25}], "atoms_with_a_hole": [{"atom": "Hf192", "place": "4.9 Å into the orthorhombic Hf₀.₅Zr₀.₅O₂ from the electrode's outer plane at interface 1", "bonds_angstrom": {"O179": 2.036, "O180": 2.065, "O174": 2.158, "O209": 2.16, "O206": 2.164, "O169": 2.18, "O216": 2.187}, "bader_charge": 2.71}, {"atom": "Hf196", "place": "5.0 Å into the orthorhombic Hf₀.₅Zr₀.₅O₂ from the electrode's outer plane at interface 1", "bonds_angstrom": {"O220": 2.091, "O184": 2.094, "O176": 2.107, "O210": 2.111, "O183": 2.16, "O212": 2.206, "O173": 2.234}, "bader_charge": 2.72}, {"atom": "Hf189", "place": "5.1 Å into the orthorhombic Hf₀.₅Zr₀.₅O₂ from the electrode's outer plane at interface 1", "bonds_angstrom": {"O177": 2.017, "O203": 2.114, "O215": 2.12, "O168": 2.131, "O166": 2.136, "O202": 2.224, "O180": 2.257}, "bader_charge": 2.64}, {"atom": "Hf338", "place": "2.9 Å into the orthorhombic Hf₀.₅Zr₀.₅O₂ from the electrode's outer plane at interface 2", "bonds_angstrom": {"O327": 2.033, "O353": 2.039, "O326": 2.061, "O311": 2.073, "O318": 2.238}, "bader_charge": 2.26, "Hf 4f binding energy from the Fermi level, less that of gaseous HfF₄ from the vacuum, eV": {"r²SCAN": -9.04, "LAK": -8.92, "PBEsol": -8.9}, "its_gain_of_electrons_with_the_hole_in_r²SCAN": 0.56}, {"atom": "Hf337", "place": "2.8 Å into the orthorhombic Hf₀.₅Zr₀.₅O₂ from the electrode's outer plane at interface 2", "bonds_angstrom": {"O325": 1.993, "O328": 2.067, "O313": 2.142, "O316": 2.178, "O350": 2.63, "Ti16": 2.936, "Ti17": 3.652}, "bader_charge": 1.86, "Hf 4f binding energy from the Fermi level, less that of gaseous HfF₄ from the vacuum, eV": {"r²SCAN": -8.93, "LAK": -8.81, "PBEsol": -8.78}, "its_gain_of_electrons_with_the_hole_in_r²SCAN": 0.52}, {"atom": "Hf335", "place": "2.8 Å into the orthorhombic Hf₀.₅Zr₀.₅O₂ from the electrode's outer plane at interface 2", "bonds_angstrom": {"O322": 2.013, "O316": 2.104, "O321": 2.157, "O351": 2.199, "O311": 2.219, "Ti10": 3.456}, "bader_charge": 1.91, "Hf 4f binding energy from the Fermi level, less that of gaseous HfF₄ from the vacuum, eV": {"r²SCAN": -9.05, "LAK": -8.93, "PBEsol": -8.9}, "its_gain_of_electrons_with_the_hole_in_r²SCAN": 0.67}, {"atom": "Hf340", "place": "2.7 Å into the orthorhombic Hf₀.₅Zr₀.₅O₂ from the electrode's outer plane at interface 2", "bonds_angstrom": {"O328": 2.04, "O320": 2.144, "O327": 2.148, "O356": 2.15, "O317": 2.16, "O354": 2.415}, "bader_charge": 2.25, "Hf 4f binding energy from the Fermi level, less that of gaseous HfF₄ from the vacuum, eV": {"r²SCAN": -8.71, "LAK": -8.58, "PBEsol": -8.61}, "its_gain_of_electrons_with_the_hole_in_r²SCAN": 0.65}], "PBEsol's initial-state shifts of all the Hf atoms, with no hole": [{"layer": "orthorhombic Hf₀.₅Zr₀.₅O₂", "bonded_to": "five O", "atoms": 1, "mean_eV": -0.41}, {"layer": "orthorhombic Hf₀.₅Zr₀.₅O₂", "bonded_to": "six O", "atoms": 9, "mean_eV": -0.05, "range_eV": [-0.26, 0.08]}, {"layer": "orthorhombic Hf₀.₅Zr₀.₅O₂", "bonded_to": "seven O", "atoms": 24, "mean_eV": 0.02, "range_eV": [-0.42, 0.29]}, {"layer": "orthorhombic Hf₀.₅Zr₀.₅O₂", "bonded_to": "five O and one Ti", "atoms": 1, "mean_eV": -0.18}, {"layer": "orthorhombic Hf₀.₅Zr₀.₅O₂", "bonded_to": "five O and two Ti", "atoms": 1, "mean_eV": -0.14}], "median minutes for one hole on 32 CPUs, with each functional starting from the last one's orbitals": {"PBEsol": 24.4, "r²SCAN": 17.5, "LAK": 21.1}, "run_times": ["single points of the ground state in VASP, in PBEsol, then r²SCAN, then LAK (356 atoms): 5,286 s on 32 vCPUs (AMD EPYC).", "single points with a core hole in VASP, in PBEsol, then r²SCAN, then LAK, 7 runs (356 atoms): 2,650 to 5,747 s each on 32 vCPUs (AMD EPYC, Intel Xeon)."]}